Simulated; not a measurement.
{"formula": "Cu2Al3", "space_group": "P-3m1", "property": "core-level shift in X-ray photoemission", "of": {"line": "Cu 2p", "reference": "copper, in space group 225"}, "method": {"name": "r²SCAN without spin–orbit coupling, with a core electron lifted to the Fermi level on one atom in a supercell of 40 atoms, and the valence electrons relaxed (ΔSCF). Our own script subtracts the reference crystal's result", "program": "VASP 6.6.1", "known_error": "In our tests on 43 lines of metals it missed the measured shifts by 0.3 eV on average, and Pd's and Pt's in intermetallics were about 0.6 too high."}, "notes": ["A positive shift is a higher binding energy than the reference's. The initial-state part is from the level's depth in the ground state, and the screening part is positive where the hole is screened less well than in the reference. Satellites, vibrations and surfaces are left out.", "The level's depth is from the crystal's own cell, and the screening part from two runs of the supercell with the same settings, with the hole and without. There the hole's atom is a species of its own, and the others may have softer PAW files.", "The reference was calculated at its measured structure."], "values": {"binding_energy_from_the_fermi_level_eV": 934.55, "binding_energy_shift_eV": 1.85, "initial_state_part_eV": 2.0, "screening_part_eV": -0.15, "counted_from": "the Fermi level", "reference_counted_from": "the Fermi level"}, "structure": {"cell": {"a": 4.1, "c": 4.995}, "sites": [["Cu", "2d", "1/3", "2/3", 0.16], ["Al", "1a", 0, 0, 0], ["Al", "2d", "1/3", "2/3", 0.65]], "relaxed_in": "r²SCAN", "starting_structure": "a calculated one from the Materials Project"}, "ground_state": {"method": "r²SCAN", "program": "our DFT code", "energy_above_hull_meV_per_atom": 30, "magnetic_order": "none"}, "run_times": {"this_property": ["VASP, r²SCAN ground state with its core levels, 2 runs: 18 s (1 atom, 26×26×26 k-mesh) and 34 s (5 atoms, 1,152 k-points) on 16 vCPUs.", "VASP, r²SCAN ΔSCF core-level binding energy from a ground state and a core-hole run, 2 runs (4×4×4 k-mesh): 3.9 min (27 atoms) and 6.5 min (40 atoms) on 16 vCPUs (AMD EPYC).", "Together these used 3.0 vCPU-hours.", "Its runs, timed or not, include those on its reference."]}}